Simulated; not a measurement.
{"series": "Exchange of iPr-fmd in La(iPr-fmd)3 with a co-reactant, in the gas", "what_changes": "the co-reactant", "about": "These values are gathered from the members' own records, and the series may have further members that aren't given here. A pair of members is compared in the methods that have both. The methods disagree on it if two put it in opposite orders, each by more than any stated margin, and it's otherwise too close to tell if one is within that margin. Signs are counted likewise. A percentage is null where the mean size is within the margin. Agreement between methods doesn't show that they're right.", "quantities": [{"quantity": "the reaction's enthalpy at 298 K, in kJ/mol", "methods_and_checks": ["Single points, in Gaussian bases, on PBE0-D3(BJ) structures, with shared vibrational and spin–orbit terms. CCSD(T) is in a triple-zeta basis, with MP2's correction to quadruple zeta. A member may never have been made. The check that follows covers only the members that are marked as within it. On 30 measured exchange enthalpies (nearly all the mean, per ligand, of replacing all of a centre's halides, methyls or hydrides with HF or water), ωB97M-V is off by a mean of 5 kJ/mol (11%), and passes the marks that were set beforehand."], "members": [{"member": "HF, which leaves F on the centre and gives H–iPr-fmd", "ωB97M-V": -36.4, "PBE0-D3(BJ)": -37.9, "r²SCAN-D4": -48.2, "ωB97M(2)": -32.7}, {"member": "NH3, which leaves NH2 on the centre and gives H–iPr-fmd", "ωB97M-V": 115.0, "PBE0-D3(BJ)": 110.2, "r²SCAN-D4": 106.1, "ωB97M(2)": 117.8}, {"member": "H2O, which leaves OH on the centre and gives H–iPr-fmd", "ωB97M-V": 29.9, "PBE0-D3(BJ)": 30.0, "r²SCAN-D4": 22.5, "ωB97M(2)": 32.5}], "agreement": {"margin": 4.0, "all methods": {"on_each_member's_sign": {"agree": 3, "disagree": 0}, "on_each_pair's_order": {"agree": 3, "disagree": 0}}, "PBE0-D3(BJ) against ωB97M-V": {"on_each_member's_sign": {"agree": 3, "disagree": 0}, "on_each_pair's_order": {"agree": 3, "disagree": 0}, "mean_difference": -2.07, "mean_absolute_difference_as_percent_of_the_mean_size": 3.5, "mean_absolute_difference_in_changes_between_members_as_percent_of_their_mean_size": 3.2}, "r²SCAN-D4 against ωB97M-V": {"on_each_member's_sign": {"agree": 3, "disagree": 0}, "on_each_pair's_order": {"agree": 3, "disagree": 0}, "mean_difference": -9.37, "mean_absolute_difference_as_percent_of_the_mean_size": 15.5, "mean_absolute_difference_in_changes_between_members_as_percent_of_their_mean_size": 2.9}, "ωB97M(2) against ωB97M-V": {"on_each_member's_sign": {"agree": 3, "disagree": 0}, "on_each_pair's_order": {"agree": 3, "disagree": 0}, "mean_difference": 3.03, "mean_absolute_difference_as_percent_of_the_mean_size": 5.0, "mean_absolute_difference_in_changes_between_members_as_percent_of_their_mean_size": 0.7}}}, {"quantity": "the saddle point's enthalpy over the separate reactants at 298 K, in kJ/mol", "methods_and_checks": ["Single points, in Gaussian bases, on PBE0-D3(BJ) structures, with shared vibrational and spin–orbit terms. CCSD(T) is in a triple-zeta basis, with MP2's correction to quadruple zeta. A member may never have been made. The check that follows covers only the members that are marked as within it. A check on 9 measured activation energies (of β-hydride elimination from alkyls of B, Al and Ga, and of the decay of SiH4, Si2H6 and GeH4) missed its marks, as only 5 gave a saddle in PBE0. With ωB97M-V added for such saddles, 9 of the same cases give one, and ωB97M-V is off by a mean of 10 kJ/mol (6.3%), and most on Si2H6, whose saddle lies under its products. Its changes between like molecules are 83% off, and too few are clear for a verdict. Any complex of the two reactants isn't calculated here. Where a Lewis acid meets a base such as NH3 or H2O, the barrier from their complex can be higher by 100 kJ/mol or more."], "members": [{"member": "NH3, which leaves NH2 on the centre and gives H–iPr-fmd", "note": "In enthalpy the saddle lies below the separate products, so parting those takes more than this barrier.", "ωB97M-V": 0.5, "PBE0-D3(BJ)": -5.1, "r²SCAN-D4": -11.3, "ωB97M(2)": 3.9}, {"member": "H2O, which leaves OH on the centre and gives H–iPr-fmd", "note": "The saddle lies below the separate reactants, which first bind to each other. In enthalpy the saddle lies below the separate products, so parting those takes more than this barrier.", "ωB97M-V": -59.6, "PBE0-D3(BJ)": -59.6, "r²SCAN-D4": -69.8, "ωB97M(2)": -56.2}], "agreement": {"margin": 4.0, "all methods": {"on_each_member's_sign": {"agree": 1, "disagree": 0, "too_close_to_tell": 1}, "on_each_pair's_order": {"agree": 1, "disagree": 0}}, "PBE0-D3(BJ) against ωB97M-V": {"on_each_member's_sign": {"agree": 1, "disagree": 0, "too_close_to_tell": 1}, "on_each_pair's_order": {"agree": 1, "disagree": 0}, "mean_difference": -2.8, "mean_absolute_difference_as_percent_of_the_mean_size": 9.3, "mean_absolute_difference_in_changes_between_members_as_percent_of_their_mean_size": 9.3}, "r²SCAN-D4 against ωB97M-V": {"on_each_member's_sign": {"agree": 1, "disagree": 0, "too_close_to_tell": 1}, "on_each_pair's_order": {"agree": 1, "disagree": 0}, "mean_difference": -11.0, "mean_absolute_difference_as_percent_of_the_mean_size": 36.6, "mean_absolute_difference_in_changes_between_members_as_percent_of_their_mean_size": 2.7}, "ωB97M(2) against ωB97M-V": {"on_each_member's_sign": {"agree": 1, "disagree": 0, "too_close_to_tell": 1}, "on_each_pair's_order": {"agree": 1, "disagree": 0}, "mean_difference": 3.4, "mean_absolute_difference_as_percent_of_the_mean_size": 11.3, "mean_absolute_difference_in_changes_between_members_as_percent_of_their_mean_size": 0.0}}}]}